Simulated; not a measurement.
{"formula": "YbCo4P12", "space_group": "Im-3", "property": "optical response and colour of a metal", "method": {"name": "r²SCAN", "program": "dft", "known_error": "In our tests on 21 metals, its reflectance near 633 nm missed the measured one by 4 percentage points in the median, but by 19 to 28 in copper, TiN and AuAl₂, and in an earlier test by 38 in VN."}, "notes": ["The spectrum is that of independent particles, without local fields or spin–orbit coupling. The free electrons' damping isn't calculated, but taken as 0.1 eV. The transitions between bands are smeared by 0.1 eV, and their lifetimes, which would smooth peaks and dips, are left out.", "A reflectance is a flat surface's at normal incidence, and the colour is that of its mirror reflection in daylight. They and ε are means over polarisations. The film is free-standing and has that mean ε, and the sunlight is AM1.5G. The sphere is far smaller than the wavelength, and a value for a range is a mean over photon energy. The dip is the lowest clear local minimum from 390 to 750 nm, and its place is only rough.", "These are the figures of the magnetic order that is given, and can change much with that order. The plasma energy and colour can be far off if the moments are false. Correlation, which makes the electrons of a narrow f band heavier, is left out, so the real plasma energies are probably lower. r²SCAN misplaces the f levels of Yb, so the transitions from or to them are unreliable.", "The lowest plasmon is taken as the first energy at which ε₁ rises through zero with an ε₂ under 2, or under 5 if that zero is sharp. The strongest peak of energy loss can lie far higher. Over 8 eV ε₁ often grazes zero, so the plasmon can be many eV wide, and another zero could have counted. Its energy hasn't been tested against measurement.", "The remaining notes are on the crystal's structure and ground state.", "r²SCAN binds trivalent Yb too weakly, by about 0.6 eV for each Yb atom beyond its usual error, and divalent YbCl₂ by 0.4, in our tests against measurement. It also puts Yb's filled 4f levels too high, which narrows the gap of a compound of divalent Yb or closes it. r²SCAN puts the magnetic metals Cr, Fe and Co too low in energy beside many of their compounds, so one that has been made can seem unstable, most of all where that element is among its competing phases."], "caution": "The crystal's structure or ground state is in some doubt; see the notes after the results.", "values": {"unscreened_plasma_energy_of_free_electrons_eV": 2.44, "lowest_plasmon_eV": 20.94, "interband_onset_eV": null, "reflectance_percent": {"450 nm": 49, "550 nm": 44, "633 nm": 39, "650 nm": 38}, "permittivity_at_633_nm": {"ε1": 17, "ε2": 5.3}, "dip_in_reflectance": {"wavelength_nm": 750, "reflectance_percent": 33}, "interband_ε2": {"0.5 eV": 41, "0.75 eV": 16, "1 eV": 11, "1.25 eV": 11, "1.5 eV": 8.7, "2 eV": 5.8, "3 eV": 23, "5 eV": 18}, "colour_CIELAB": {"L*": 72, "a*": -1, "b*": -6, "C*": 6}, "sunlight_absorbed_by_an_opaque_piece_percent": 57, "daylight_through_a_10_nm_film_percent": 30, "absorption_of_a_small_sphere_in_water_um2_per_um3": {"400 to 700 nm": 4.5, "700 to 1350 nm": 5.4}, "mean_interband_ε2_from_800_to_2500_nm": 15}, "structure": {"cell": {"a": 7.757}, "sites": [["Yb", "2a", 0, 0, 0], ["Co", "8c", 0.25, 0.25, 0.25], ["P", "24g", 0, 0.1474, 0.3526]], "relaxed_in": "r²SCAN", "starting_structure": "a calculated one from the Materials Project"}, "ground_state": {"method": "r²SCAN", "program": "dft", "energy_above_hull_meV_per_atom": 69, "magnetic_order": "ferromagnetic", "kind_of_order_is_decided_in_this_method": false}, "notes_on_the_results": {"notes": ["The DFT code found the electrons' ground state again for the spectrum, with its own PAW datasets, at the structure that an earlier build had relaxed. Its warning of lost_moment is only that some moments ended smaller than they began. We checked that they keep the ground state's order, and roughly its sizes. The spectrum's ε₁ includes, at each photon energy, the part from the empty bands above those that are summed, and from the atoms' cores where their datasets allow that.", "The mean ε₁ first rises through zero at 0.85 eV, but with an ε₂ of 14 that is too damped to count as a plasmon. The lowest zero that is sharp, or has little loss, is the plasmon at 20.94 eV.", "Up to 8 eV, the mean ε₂ of the transitions between bands has a local peak of 25 at 3.2 eV. It is already over 1 at 0.3 eV, the lowest energy that is looked at, so no onset is given. A clear window, in which it stays under 1 just above the plasmon, is looked for only where the plasmon lies under 5 eV.", "Between 0.5 and 5 eV, a small sphere of it in water absorbs with its most prominent peak at 1.00 eV, where its cross-section for each volume is 6.2 μm² per μm³ and ε is 4.5 + 12i. By 5 eV that cross-section has risen further, to 30. The sphere's plasmon needs ε₁ near −3.5 and a small ε₂.", "The remaining notes are on the crystal's structure and ground state.", "The magnetic order is undecided, since the lowest states are too close to rank with confidence. DFT often gives a metal weak moments that the real one lacks, so this one's may not be real."]}, "run_times": {"this_property": ["r²SCAN single point with independent-particle optics (17 atoms, 8×8×8 k-mesh, 100 empty bands, k·p interpolation between the k-points, spin-polarised): 2.0 min on 16 vCPUs (Intel Xeon)."]}}